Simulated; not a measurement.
{"formula": "Fr3MnO4", "space_group": "Imm2", "property": "magnetic ground state among collinear orders", "method": {"name": "r²SCAN+U+rVV10 (U = 1.7 eV on Mn)", "program": "dft", "known_error": "On oxides and halides with a U in our tests, it told rightly whether a magnet has a net moment or is an antiferromagnet in 158 of 184, missed measured ordered moments by 0.3 μB on average, and gave an order to 10 of 11 that really have none."}, "notes": ["The moments are spins alone, and a site's is that within a sphere whose radius is about 0.4 of its atom's shortest bond.", "The values with spin–orbit coupling rest on a further run, with no atom moved and the spins started along c. All the others leave it out.", "Nearly all the compounds of Fr from which the hull is built are copies of like elements' compounds, so a missing competing phase is likelier than usual.", "In our tests on oxides, the gap in r²SCAN with a U missed measured ones by 0.5 eV on average, and was about as often too wide as too narrow."], "caution": "Some of these results are doubtful; see the notes after them.", "structure": {"cell": {"a": 6.367, "b": 8.905, "c": 6.802}, "sites": [["Fr", "2a", 0, 0, 0], ["Fr", "4d", 0, 0.2413, 0.4886], ["Mn", "2b", 0, 0.5, 0.0374], ["O", "4c", 0.2844, 0, 0.6846], ["O", "4d", 0, 0.3419, 0.8988]], "relaxed_in": "r²SCAN+U+rVV10 (U = 1.7 eV on Mn)", "starting_structure": "a guess, made by putting other elements into another crystal's structure, with its cell estimated from like compounds, by learned potentials and a fit to DFT's volumes"}, "values": {"magnetic_order": "antiferromagnetic", "kind_of_order_is_decided_in_this_method": false, "net_moment_μB_per_formula_unit": 0.0, "site_moments_μB": {"Mn": [1.56, -1.56]}, "with_spin_orbit": {"sizes_of_spin_moments_μB": {"Mn": 1.56}}, "without_it_on_the_same_k_points": {"sizes_of_spin_moments_μB": {"Mn": 1.56}}, "list_of_orders": [{"order": "the ground state's order (spins opposed in all of the Mn–Mn pairs at 6.37 Å, half at 6.44 Å and all at 6.80 Å)", "energy_meV_per_magnetic_atom": -0.5}, {"order": "spins opposed in all of the Mn–Mn pairs at 6.37 Å, half at 6.44 Å and none at 6.80 Å", "energy_meV_per_magnetic_atom": -0.3}, {"order": "spins opposed in none of the Mn–Mn pairs at 6.37 Å, half at 6.44 Å and all at 6.80 Å", "energy_meV_per_magnetic_atom": 0.0}, {"order": "parallel spins", "energy_meV_per_magnetic_atom": 0}]}, "ground_state": {"method": "r²SCAN+U+rVV10", "program": "dft", "energy_above_hull_meV_per_atom": 0}, "notes_on_the_results": {"notes": ["By their coarse meshes of k-points, the list's energies can be several meV off.", "The lowest orders that were compared lie within 1 meV per magnetic atom of each other, so in this method the crystal would order only below about 10 K, if at all, unless other pairs of spins couple more strongly.", "An estimate puts this formula's other structure higher. It rests on a stored DFT result in the DFT code's r²SCAN+U, shifted by a fit to the scale of the DFT code's r²SCAN+U+rVV10. Only the shift depends on a structure that a learned potential relaxed.", "The magnetic order is undecided, since the lowest states are too close to rank with confidence. One of them has a net moment of 2.0 μB per formula unit, and the values are for another. Spins are opposed in all of the Mn–Mn pairs at 6.37 Å and in half at 6.44 Å. The spins form alternating (101) layers, 4.6 Å apart. With its spins parallel, the net moment is 2.00 μB per formula unit, which counts the spin outside the spheres too.", "This is the lowest state found from six collinear starts. The list's distances and energies, per Mn, are from rougher runs with fewer k-points, on the structure relaxed from parallel spins. With the full k-points, and relaxed only where that promised a gain, this state lies 0.5 meV per Mn below parallel spins. Relaxing this order promised next to no gain, so its structure is the one to which the parallel start relaxed. The gap depends on the order: in r²SCAN+U+rVV10 and on the same k-points, another state, with a net moment of 2.0 μB per formula unit, has a gap that is 0.16 eV narrower. The list leaves out further states, from +0.2 up.", "The electrons with a U may settle in several states, and this is the lowest that a search found in this cell."]}}